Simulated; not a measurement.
{"formula": "Ba3SrSi2", "space_group": "Pmc2_1", "property": "infrared spectrum", "method": {"name": "r²SCAN, from the harmonic vibrations at Γ and the Born charges", "program": "dft", "known_error": "In our tests of r²SCAN on 200 measured infrared and Raman lines of 41 crystals, half of the frequencies were within 1.6% and nine in ten within 7%, soft ones worst, but no intensity was compared with a measurement."}, "notes": ["By symmetry, the optical modes are 6A2, seen in Raman spectra alone; and 11A1 + 5B1 + 11B2, seen in both Raman and infrared spectra.", "Only a few kinds of bond are examined in naming a mode's motion, so it may also stretch others.", "The lines are at their harmonic, transverse frequencies. Stability away from Γ wasn't calculated. Intensities are areas, averaged over directions and for a mole of the formula as it's written. A relative one has the largest as 100, and is null where symmetry forbids the line. Brackets give the direction of the field that is absorbed. Only the main shares of the kinetic energy are given."], "caution": "The crystal's structure or ground state is in some doubt; see the notes after the results.", "structure": {"cell": {"a": 5.372, "b": 10.114, "c": 8.278}, "sites": [["Ba", "2a", 0, 0.0798, 0], ["Ba", "2a", 0, 0.3345, 0.3673], ["Ba", "2b", 0.5, 0.1685, 0.6642], ["Sr", "2b", 0.5, 0.4166, 0.0308], ["Si", "2a", 0, 0.3514, 0.7741], ["Si", "2b", 0.5, 0.1528, 0.2586]], "relaxed_in": "r²SCAN", "starting_structure": "a calculated one from the Alexandria database"}, "values": {"infrared_active_lines": 27, "strongest_line_cm-1": 156, "its_intensity_km_per_mol": 1249, "total_intensity_km_per_mol": 4010, "highest_polar_longitudinal_frequency_cm-1": 231, "lines": [{"frequency_cm-1": 39, "symmetry": "A2", "relative_intensity": null, "raman_active": true, "kinetic_energy": "Ba 68%, Sr 21%"}, {"frequency_cm-1": 47, "symmetry": "B2 (∥ b)", "relative_intensity": 2, "raman_active": true, "kinetic_energy": "Ba 83%"}, {"frequency_cm-1": 48, "symmetry": "A1 (∥ c)", "relative_intensity": 1, "raman_active": true, "kinetic_energy": "Ba 54%, Sr 41%"}, {"frequency_cm-1": 51, "symmetry": "A1 (∥ c)", "relative_intensity": 0, "raman_active": true, "kinetic_energy": "Ba 81%, Sr 15%"}, {"frequency_cm-1": 54, "symmetry": "B1 (∥ a)", "relative_intensity": 0, "raman_active": true, "kinetic_energy": "Ba 64%, Sr 32%"}, {"frequency_cm-1": 58, "symmetry": "A1 (∥ c)", "relative_intensity": 0, "raman_active": true, "kinetic_energy": "Ba 81%, Sr 17%"}, {"frequency_cm-1": 61, "symmetry": "B2 (∥ b)", "relative_intensity": 0, "raman_active": true, "kinetic_energy": "Ba 78%, Sr 21%"}, {"frequency_cm-1": 62, "symmetry": "A2", "relative_intensity": null, "raman_active": true, "kinetic_energy": "Ba 80%"}, {"frequency_cm-1": 73, "symmetry": "A2", "relative_intensity": null, "raman_active": true, "kinetic_energy": "Ba 60%, Sr 38%"}, {"frequency_cm-1": 73, "symmetry": "A1 (∥ c)", "relative_intensity": 2, "raman_active": true, "kinetic_energy": "Ba 96%"}, {"frequency_cm-1": 75, "symmetry": "B2 (∥ b)", "relative_intensity": 0, "raman_active": true, "kinetic_energy": "Ba 97%"}, {"frequency_cm-1": 78, "symmetry": "B1 (∥ a)", "relative_intensity": 11, "raman_active": true, "kinetic_energy": "Ba 85%"}, {"frequency_cm-1": 80, "symmetry": "A1 (∥ c)", "relative_intensity": 3, "raman_active": true, "kinetic_energy": "Ba 57%, Sr 40%"}, {"frequency_cm-1": 80, "symmetry": "A2", "relative_intensity": null, "raman_active": true, "kinetic_energy": "Ba 70%, Sr 27%"}, {"frequency_cm-1": 85, "symmetry": "B2 (∥ b)", "relative_intensity": 0, "raman_active": true, "kinetic_energy": "Ba 94%"}, {"frequency_cm-1": 96, "symmetry": "B2 (∥ b)", "relative_intensity": 1, "raman_active": true, "kinetic_energy": "Ba 87%"}, {"frequency_cm-1": 96, "symmetry": "A1 (∥ c)", "relative_intensity": 0, "raman_active": true, "kinetic_energy": "Ba 86%"}, {"frequency_cm-1": 96, "symmetry": "B1 (∥ a)", "relative_intensity": 4, "raman_active": true, "kinetic_energy": "Ba 48%, Sr 45%"}, {"frequency_cm-1": 100, "symmetry": "B2 (∥ b)", "relative_intensity": 0, "raman_active": true, "kinetic_energy": "Sr 63%, Ba 34%"}, {"frequency_cm-1": 102, "symmetry": "A1 (∥ c)", "relative_intensity": 0, "raman_active": true, "kinetic_energy": "Sr 51%, Ba 46%"}, {"frequency_cm-1": 112, "symmetry": "B2 (∥ b)", "relative_intensity": 0, "raman_active": true, "kinetic_energy": "Sr 65%, Ba 34%"}, {"frequency_cm-1": 152, "symmetry": "B1 (∥ a)", "relative_intensity": 72, "raman_active": true, "kinetic_energy": "Si 83%, Ba 17%", "motion": "stretches Ba–Si"}, {"frequency_cm-1": 156, "symmetry": "A1 (∥ c)", "relative_intensity": 100, "raman_active": true, "kinetic_energy": "Si 86%", "motion": "stretches Ba–Si"}, {"frequency_cm-1": 157, "symmetry": "A2", "relative_intensity": null, "raman_active": true, "kinetic_energy": "Si 85%", "motion": "stretches Ba–Si and Sr–Si"}, {"frequency_cm-1": 166, "symmetry": "B2 (∥ b)", "relative_intensity": 12, "raman_active": true, "kinetic_energy": "Si 91%", "motion": "stretches Ba–Si"}, {"frequency_cm-1": 169, "symmetry": "A1 (∥ c)", "relative_intensity": 2, "raman_active": true, "kinetic_energy": "Si 97%", "motion": "stretches Ba–Si"}, {"frequency_cm-1": 169, "symmetry": "B1 (∥ a)", "relative_intensity": 25, "raman_active": true, "kinetic_energy": "Si 88%", "motion": "stretches Ba–Si"}, {"frequency_cm-1": 177, "symmetry": "A2", "relative_intensity": null, "raman_active": true, "kinetic_energy": "Si 89%", "motion": "stretches Ba–Si"}, {"frequency_cm-1": 185, "symmetry": "B2 (∥ b)", "relative_intensity": 63, "raman_active": true, "kinetic_energy": "Si 91%", "motion": "stretches Ba–Si"}, {"frequency_cm-1": 193, "symmetry": "A1 (∥ c)", "relative_intensity": 0, "raman_active": true, "kinetic_energy": "Si 91%", "motion": "stretches Ba–Si"}, {"frequency_cm-1": 194, "symmetry": "B2 (∥ b)", "relative_intensity": 15, "raman_active": true, "kinetic_energy": "Si 96%", "motion": "stretches Ba–Si"}, {"frequency_cm-1": 218, "symmetry": "B2 (∥ b)", "relative_intensity": 4, "raman_active": true, "kinetic_energy": "Si 97%", "motion": "stretches Ba–Si"}, {"frequency_cm-1": 221, "symmetry": "A1 (∥ c)", "relative_intensity": 1, "raman_active": true, "kinetic_energy": "Si 96%", "motion": "stretches Ba–Si"}]}, "ground_state": {"method": "r²SCAN", "program": "dft", "energy_above_hull_meV_per_atom": 34, "magnetic_order": "none"}, "notes_on_the_results": {"notes": ["The Born charges, as means over directions and each element's atoms, are 1.97 for Ba, 2.37 for Sr and −4.13 for Si. A line's dipole needn't follow from the mean Born charges, since their principal values run from 1.54 to 2.62 for Ba.", "The remaining notes are on the crystal's structure and ground state.", "In r²SCAN, a gap as narrow as this crystal's is often half the real one, or less."]}, "run_times": {"this_property": ["r²SCAN DFPT Γ-point phonons, permittivity and Born charges with their ground state (12 atoms, 90 k-points, 350-point k-mesh for the density and further k-points of its own for the field's response): 5.8 min on 16 vCPUs (AMD EPYC)."]}}